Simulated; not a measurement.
{"formula": "Sr2ScGaO5", "space_group": "Ima2", "property": "quasiparticle band gap", "method": {"name": "G₀W₀ from r²SCAN, without phonons or spin–orbit coupling, but for the values that name the coupling", "program": "dft", "known_error": "In our tests on 25 oxides such as SnO₂, CaO and LaAlO₃, G₀W₀ from r²SCAN missed 12 measured band gaps by 0.4 eV on average, either way, and lay 0.3 above 13 edges of absorption."}, "notes": ["For the gap with spin–orbit coupling, each band edge is moved as the coupling moves it in r²SCAN.", "Excitons absorb light below this gap: by some tens of meV in a covalent semiconductor, by up to several tenths of an eV in an oxide, and by 1 to 4 eV where molecular ions or separate groups, such as NO₂⁻ or VO₄³⁻, hold them.", "The DFT code gives the quasiparticle levels, and our own scripts extrapolate them in plane waves and k-points and interpolate them onto a denser mesh of k-points.", "Coordinates of k are in the reciprocal axes of the conventional cell."], "caution": "Some of these results are doubtful; see the notes after them.", "structure": {"cell": {"a": 15.112, "b": 5.925, "c": 5.697}, "sites": [["Sr", "8c", 0.1116, 0.0205, 0], ["Sc", "4a", 0, 0, 0.4937], ["Ga", "4b", 0.25, 0.5722, 0.0238], ["O", "4b", 0.25, 0.6592, 0.3447], ["O", "8c", 0.012, 0.7465, 0.2459], ["O", "8c", 0.1441, 0.0663, 0.4721]], "relaxed_in": "r²SCAN", "starting_structure": "a calculated one from the Materials Project"}, "values": {"band_gap_eV": 5.15, "gap_type": "indirect, but nearly direct", "valence_top_at": "zone-boundary point k = (1, 0, 0)", "conduction_bottom_at": "Γ", "least_direct_gap_eV": 5.16, "least_direct_gap_at": "Γ", "numerical_error_eV": 0.09, "quasiparticle_weight_at_valence_top": 0.77, "quasiparticle_weight_at_conduction_bottom": 0.84, "gap_between_the_same_states_in_r²SCAN_eV": 3.44, "gap_between_the_same_states_with_bare_exchange_eV": 12.6, "band_gap_with_spin_orbit_eV": 5.15, "least_direct_gap_with_spin_orbit_eV": 5.16}, "ground_state": {"method": "r²SCAN", "program": "dft", "energy_above_hull_meV_per_atom": 0, "band_gap_eV": 3.44, "magnetic_order": "none"}, "notes_on_the_results": {"notes": ["Other k-points, in another valley or along a flat band, lie so near an edge in energy that whether the gap is direct is too close to tell. Taken at face value, the valence band is 0.01 eV lower at Γ than at the zone-boundary point k = (1, 0, 0).", "In r²SCAN the valence-band top is at Γ, where G₀W₀'s band is too near its own top to tell which is higher.", "On 32 k-points, with the screening and the empty bands cut off at 100 eV, G₀W₀'s gap is an unconverged 4.62 eV. Extrapolating the mesh, from 9 and 32 points, changes that by −0.01 eV. Extrapolating the basis, by runs with harder PAW files and cutoffs of up to 260 eV on a coarser mesh, and by a remainder that is fitted to higher cutoffs in small cells, changes it by +0.54 eV. The numerical error is about ±0.09 eV, mostly from the basis.", "Spin–orbit coupling changes r²SCAN's gap by under 0.02 eV."]}, "run_times": {"this_property": ["G₀W₀@r²SCAN quasiparticle energies with their ground state, 4 runs (18 atoms): from 17 s (4 k-points, 653 bands, 100 eV screening cutoff) to 57 s (4 k-points, 1,309 bands, 165 eV screening cutoff) on 4 vCPUs (AMD EPYC), summing to 2.5 min.", "G₀W₀@r²SCAN quasiparticle energies with their ground state, 2 runs (18 atoms): 44 s (32 k-points, 653 bands, 100 eV screening cutoff) and 59 s (4 k-points, 2,510 bands, 260 eV screening cutoff) on 16 vCPUs (AMD EPYC).", "r²SCAN single point with band energies (18 atoms, 32 k-points, bands at 9 k-points): 18 s on 4 vCPUs (AMD EPYC).", "r²SCAN+SOC single point with band energies (18 atoms, 32 k-points, with a search for the band edges over many further k-points): 28 s on 16 vCPUs (AMD EPYC).", "Together these used 46 vCPU-minutes."]}}